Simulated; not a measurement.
{"series": "CH2* → CH* + H*, on the clean faces of conductors", "what_changes": "the face", "about": "These values are gathered from the members' own records, and the series may have further members that aren't given here. A pair of members is compared in the methods that have both. The methods disagree on it if two put it in opposite orders, each by more than any stated margin, and it's otherwise too close to tell if one is within that margin. Signs are counted likewise. A percentage is null where the mean size is within the margin. Agreement between methods doesn't show that they're right.", "quantities": [{"quantity": "the reaction's energy, in eV", "methods_and_checks": ["Plane-wave PAW DFT. rev-vdW-DF2 made the structures and vibrations, from starts that learned potentials proposed, and r²SCAN+rVV10, optB88-vdW and RPBE are single points on those structures. optB88-vdW is close kin to rev-vdW-DF2, so their agreement shows little, and RPBE has no dispersion, so it binds large fragments too weakly. A star marks what is adsorbed. Each fragment is alone in its cell on a clean face, where a film that grows is crowded and rough. Energies are electronic, with no zero-point energy unless they say so. Against 9 binding energies of H, O and small molecules on Ru, Rh and Ir, derived from measurements, the mean absolute error was 0.33 eV (29% of the mean size) in rev-vdW-DF2, 0.49 (43%) in r²SCAN+rVV10, 0.33 (29%) in optB88-vdW and 0.29 (25%) in RPBE. In rev-vdW-DF2, all of them were too strong. RPBE's error is mostly that of NH₃ and two alkanes, which it binds too weakly or not at all. In rev-vdW-DF2, 7 differences between them of over 0.2 eV (0.61 on average) were 25% off, and 100% had the right sign. So rev-vdW-DF2 missed our pass mark (0.2 eV and 25%, with differences under 50% off and 85% right in sign). Trends between faces are barely tested. No measured case had a halogen, a precursor or a large ligand, or was on Mo or a compound."], "members": [{"member": "Al₃Sc(111)", "rev-vdW-DF2": 0.47, "r²SCAN+rVV10": 0.41, "optB88-vdW": 0.41, "RPBE": 0.58}, {"member": "Al₃Ta(110)", "rev-vdW-DF2": 0.64, "r²SCAN+rVV10": 0.69, "optB88-vdW": 0.64, "RPBE": 0.8}, {"member": "Al₃Ti(110)", "rev-vdW-DF2": 0.23, "r²SCAN+rVV10": 0.24, "optB88-vdW": 0.27, "RPBE": 0.42}, {"member": "C49-TiSi₂(021)", "rev-vdW-DF2": -0.33, "r²SCAN+rVV10": -0.45, "optB88-vdW": -0.29, "RPBE": -0.23}, {"member": "C54-TiSi₂(111)", "rev-vdW-DF2": -0.03, "r²SCAN+rVV10": -0.03, "optB88-vdW": -0.02, "RPBE": 0.08}, {"member": "C54-TiSi₂(131)", "rev-vdW-DF2": 0.16, "r²SCAN+rVV10": 0.13, "optB88-vdW": 0.1, "RPBE": 0.25}, {"member": "Co(0001)", "rev-vdW-DF2": -0.38, "r²SCAN+rVV10": -0.24, "optB88-vdW": -0.37, "RPBE": -0.31}, {"member": "CoAl(110)", "rev-vdW-DF2": -0.65, "r²SCAN+rVV10": -0.65, "optB88-vdW": -0.65, "RPBE": -0.62}, {"member": "CoSi(100)", "rev-vdW-DF2": 0.2, "r²SCAN+rVV10": 0.07, "optB88-vdW": 0.24, "RPBE": 0.38}, {"member": "CoSi₂(110)", "rev-vdW-DF2": 0.41, "r²SCAN+rVV10": 0.22, "optB88-vdW": 0.49, "RPBE": 0.45}, {"member": "CoSi₂(111)", "rev-vdW-DF2": 0.75, "r²SCAN+rVV10": 0.64, "optB88-vdW": 0.84, "RPBE": 0.86}, {"member": "CsCl-type RuSi(110)", "rev-vdW-DF2": 0.05, "r²SCAN+rVV10": 0.11, "optB88-vdW": 0.05, "RPBE": 0.11}, {"member": "Cu(111)", "rev-vdW-DF2": 0.42, "r²SCAN+rVV10": 0.36, "optB88-vdW": 0.44, "RPBE": 0.44}, {"member": "D0₂₃-ZrAl₃(110)", "rev-vdW-DF2": 0.4, "r²SCAN+rVV10": 0.32, "optB88-vdW": 0.4, "RPBE": 0.58}, {"member": "HfN(100)", "rev-vdW-DF2": 0.66, "r²SCAN+rVV10": 0.66, "optB88-vdW": 0.7, "RPBE": 0.8}, {"member": "HfSi(210)", "rev-vdW-DF2": 0.26, "r²SCAN+rVV10": 0.28, "optB88-vdW": 0.25, "RPBE": 0.31}, {"member": "Ir(100)", "rev-vdW-DF2": -0.81, "r²SCAN+rVV10": -0.95, "optB88-vdW": -0.68, "RPBE": -0.71}, {"member": "Ir(111)", "rev-vdW-DF2": -0.74, "r²SCAN+rVV10": -0.85, "optB88-vdW": -0.67, "RPBE": -0.67}, {"member": "Ir(211)", "rev-vdW-DF2": -0.4, "r²SCAN+rVV10": -0.51, "optB88-vdW": -0.3, "RPBE": -0.27}, {"member": "IrAl(110)", "rev-vdW-DF2": -0.15, "r²SCAN+rVV10": -0.21, "optB88-vdW": -0.09, "RPBE": -0.16}, {"member": "IrSi(011)", "rev-vdW-DF2": 0.76, "r²SCAN+rVV10": 0.79, "optB88-vdW": 0.79, "RPBE": 0.85}, {"member": "MnP-type RhSi(011)", "rev-vdW-DF2": 0.77, "r²SCAN+rVV10": 0.74, "optB88-vdW": 0.81, "RPBE": 0.74}, {"member": "Mo(110)", "rev-vdW-DF2": -0.77, "r²SCAN+rVV10": -0.85, "optB88-vdW": -0.77, "RPBE": -0.75}, {"member": "Mo(111)", "rev-vdW-DF2": -0.5, "r²SCAN+rVV10": -0.56, "optB88-vdW": -0.43, "RPBE": -0.35}, {"member": "Mo(321)", "rev-vdW-DF2": -0.69, "r²SCAN+rVV10": -0.7, "optB88-vdW": -0.67, "RPBE": -0.59}, {"member": "Mo₃Si(110)", "rev-vdW-DF2": 0.31, "r²SCAN+rVV10": 0.35, "optB88-vdW": 0.41, "RPBE": 0.45}, {"member": "Mo₅Si₃(110)", "rev-vdW-DF2": -0.2, "r²SCAN+rVV10": -0.19, "optB88-vdW": -0.17, "RPBE": -0.02}, {"member": "NbSi₂(10-12)", "rev-vdW-DF2": -0.16, "r²SCAN+rVV10": -0.18, "optB88-vdW": -0.17, "RPBE": -0.1}, {"member": "Ni(111)", "rev-vdW-DF2": -0.38, "r²SCAN+rVV10": -0.29, "optB88-vdW": -0.36, "RPBE": -0.33}, {"member": "NiAl(100)", "rev-vdW-DF2": 0.05, "r²SCAN+rVV10": 0.01, "optB88-vdW": 0.02, "RPBE": 0.07}, {"member": "NiAl(110)", "rev-vdW-DF2": -0.35, "r²SCAN+rVV10": -0.42, "optB88-vdW": -0.31, "RPBE": -0.32}, {"member": "NiSi(010)", "rev-vdW-DF2": 0.21, "r²SCAN+rVV10": 0.13, "optB88-vdW": 0.22, "RPBE": 0.3}, {"member": "NiSi(111)", "rev-vdW-DF2": 0.02, "r²SCAN+rVV10": -0.02, "optB88-vdW": 0.04, "RPBE": 0.05}, {"member": "NiSi₂(111)", "rev-vdW-DF2": 0.52, "r²SCAN+rVV10": 0.57, "optB88-vdW": 0.45, "RPBE": 0.48}, {"member": "Ni₂Al₃(10-11)", "rev-vdW-DF2": -0.58, "r²SCAN+rVV10": -0.78, "optB88-vdW": -0.6, "RPBE": -0.43}, {"member": "Pt(111)", "rev-vdW-DF2": -0.62, "r²SCAN+rVV10": -0.77, "optB88-vdW": -0.5, "RPBE": -0.52}, {"member": "PtSi(011)", "note": "CH* moves an atom of the slab by 0.8 Å, so it doesn't simply lie on the face as that was cut.", "rev-vdW-DF2": 0.46, "r²SCAN+rVV10": 0.35, "optB88-vdW": 0.41, "RPBE": 0.46}, {"member": "Rh(100)", "rev-vdW-DF2": -0.77, "r²SCAN+rVV10": -0.81, "optB88-vdW": -0.76, "RPBE": -0.74}, {"member": "Rh(111)", "rev-vdW-DF2": -0.59, "r²SCAN+rVV10": -0.65, "optB88-vdW": -0.56, "RPBE": -0.55}, {"member": "Rh(211)", "rev-vdW-DF2": -0.55, "r²SCAN+rVV10": -0.7, "optB88-vdW": -0.4, "RPBE": -0.29}, {"member": "RhAl(110)", "rev-vdW-DF2": -0.01, "r²SCAN+rVV10": -0.1, "optB88-vdW": -0.03, "RPBE": 0.1}, {"member": "Ru(0001)", "rev-vdW-DF2": -0.59, "r²SCAN+rVV10": -0.65, "optB88-vdW": -0.57, "RPBE": -0.55}, {"member": "Ru(10-11)", "rev-vdW-DF2": -0.92, "r²SCAN+rVV10": -1.02, "optB88-vdW": -0.86, "RPBE": -0.84}, {"member": "Ru(10-15)", "rev-vdW-DF2": -0.59, "r²SCAN+rVV10": -0.65, "optB88-vdW": -0.56, "RPBE": -0.5}, {"member": "RuAl(100)", "rev-vdW-DF2": 0.54, "r²SCAN+rVV10": 0.58, "optB88-vdW": 0.58, "RPBE": 0.6}, {"member": "RuAl(110)", "rev-vdW-DF2": -0.67, "r²SCAN+rVV10": -0.82, "optB88-vdW": -0.6, "RPBE": -0.61}, {"member": "ScSi(010)", "rev-vdW-DF2": -0.17, "r²SCAN+rVV10": -0.21, "optB88-vdW": -0.22, "RPBE": -0.18}, {"member": "TaSi₂(10-12)", "note": "CH2* moves an atom of the slab by 0.92 Å, so it doesn't simply lie on the face as that was cut.", "rev-vdW-DF2": -0.17, "r²SCAN+rVV10": -0.25, "optB88-vdW": -0.14, "RPBE": -0.14}, {"member": "TiN(100)", "rev-vdW-DF2": 0.75, "r²SCAN+rVV10": 0.61, "optB88-vdW": 0.68, "RPBE": 0.76}, {"member": "TiSi(210)", "rev-vdW-DF2": 0.31, "r²SCAN+rVV10": 0.3, "optB88-vdW": 0.31, "RPBE": 0.37}, {"member": "Ti₅Si₃(0001)", "note": "CH2* has no spin in r²SCAN+rVV10, which would make the slab a stronger magnet. Its energy includes rev-vdW-DF2's change with spin less the clean slab's, of -0.01 eV. CH2* had the program's warning on its electronic state: unconfirmed state. CH* has no spin in r²SCAN+rVV10, which would make the slab a stronger magnet. Its energy includes rev-vdW-DF2's change with spin less the clean slab's, of -0.02 eV. CH* had the program's warning on its electronic state: unconfirmed state. H* has no spin in r²SCAN+rVV10, which would make the slab a stronger magnet. Its energy includes rev-vdW-DF2's change with spin less the clean slab's, of -0.03 eV. H* had the program's warning on its electronic state: changed order, unconfirmed state.", "rev-vdW-DF2": -0.99, "r²SCAN+rVV10": -1.1, "optB88-vdW": -1.02, "RPBE": -1.0}, {"member": "W(110)", "rev-vdW-DF2": -0.88, "r²SCAN+rVV10": -1.08, "optB88-vdW": -0.86, "RPBE": -0.92}, {"member": "ZrSi₂(021)", "rev-vdW-DF2": -0.38, "r²SCAN+rVV10": -0.44, "optB88-vdW": -0.32, "RPBE": -0.29}, {"member": "hexagonal MoSi₂(10-11)", "rev-vdW-DF2": 0.15, "r²SCAN+rVV10": 0.08, "optB88-vdW": 0.18, "RPBE": 0.36}, {"member": "tetragonal MoSi₂(110)", "rev-vdW-DF2": -0.51, "r²SCAN+rVV10": -0.59, "optB88-vdW": -0.54, "RPBE": -0.41}, {"member": "tetragonal MoSi₂(112)", "note": "CH* moves distant atoms of the slab by up to 0.46 Å, so its energy may include a change of the face itself.", "rev-vdW-DF2": -0.31, "r²SCAN+rVV10": -0.36, "optB88-vdW": -0.34, "RPBE": -0.26}, {"member": "tetragonal WSi₂(112)", "note": "CH2* moves distant atoms of the slab by up to 0.41 Å, so its energy may include a change of the face itself. CH* moves distant atoms of the slab by up to 0.43 Å, so its energy may include a change of the face itself.", "rev-vdW-DF2": -0.35, "r²SCAN+rVV10": -0.39, "optB88-vdW": -0.37, "RPBE": -0.31}, {"member": "β-Mo₂N(001)", "rev-vdW-DF2": -0.59, "r²SCAN+rVV10": -0.54, "optB88-vdW": -0.54, "RPBE": -0.53}, {"member": "γ-TiAl(110)", "rev-vdW-DF2": -0.37, "r²SCAN+rVV10": -0.41, "optB88-vdW": -0.39, "RPBE": -0.29}, {"member": "δ-Ni₂Si(100)", "rev-vdW-DF2": 0.26, "r²SCAN+rVV10": 0.25, "optB88-vdW": 0.33, "RPBE": 0.42}, {"member": "ε-TaN(10-11)", "rev-vdW-DF2": -0.75, "r²SCAN+rVV10": -0.84, "optB88-vdW": -0.77, "RPBE": -0.71}, {"member": "η₂-CuAl(001)", "rev-vdW-DF2": 0.48, "r²SCAN+rVV10": 0.37, "optB88-vdW": 0.49, "RPBE": 0.56}, {"member": "θ-CuAl₂(001)", "rev-vdW-DF2": 0.39, "r²SCAN+rVV10": 0.57, "optB88-vdW": 0.3, "RPBE": 0.38}, {"member": "θ-CuAl₂(101)", "rev-vdW-DF2": 0.31, "r²SCAN+rVV10": 0.26, "optB88-vdW": 0.29, "RPBE": 0.43}], "agreement": {"margin": 0.05, "all methods but RPBE": {"on_each_member's_sign": {"agree": 59, "disagree": 0, "too_close_to_tell": 5}, "on_each_pair's_order": {"agree": 1783, "disagree": 38, "too_close_to_tell": 195}}, "all methods": {"on_each_member's_sign": {"agree": 58, "disagree": 1, "too_close_to_tell": 5}, "on_each_pair's_order": {"agree": 1751, "disagree": 56, "too_close_to_tell": 209}}, "r²SCAN+rVV10 against rev-vdW-DF2": {"on_each_member's_sign": {"agree": 59, "disagree": 0, "too_close_to_tell": 5}, "on_each_pair's_order": {"agree": 1822, "disagree": 12, "too_close_to_tell": 182}, "mean_difference": -0.0502, "mean_absolute_difference_as_percent_of_the_mean_size": 16.5, "mean_absolute_difference_in_changes_between_members_as_percent_of_their_mean_size": 14.3}, "optB88-vdW against rev-vdW-DF2": {"on_each_member's_sign": {"agree": 59, "disagree": 0, "too_close_to_tell": 5}, "on_each_pair's_order": {"agree": 1833, "disagree": 3, "too_close_to_tell": 180}, "mean_difference": 0.0187, "mean_absolute_difference_as_percent_of_the_mean_size": 9.1, "mean_absolute_difference_in_changes_between_members_as_percent_of_their_mean_size": 9.5}, "RPBE against rev-vdW-DF2": {"on_each_member's_sign": {"agree": 58, "disagree": 0, "too_close_to_tell": 6}, "on_each_pair's_order": {"agree": 1814, "disagree": 7, "too_close_to_tell": 195}, "mean_difference": 0.0766, "mean_absolute_difference_as_percent_of_the_mean_size": 18.0, "mean_absolute_difference_in_changes_between_members_as_percent_of_their_mean_size": 12.2}}}, {"quantity": "the barrier, as the rise from the reactants to the highest of them, the top and the products, in eV", "methods_and_checks": ["Plane-wave PAW DFT. rev-vdW-DF2 made the structures and vibrations, from starts that learned potentials proposed, and r²SCAN+rVV10, optB88-vdW and RPBE are single points on those structures. optB88-vdW is close kin to rev-vdW-DF2, so their agreement shows little, and RPBE has no dispersion, so it binds large fragments too weakly. A star marks what is adsorbed. Each fragment is alone in its cell on a clean face, where a film that grows is crowded and rough. Energies are electronic, with no zero-point energy unless they say so. Against 15 barriers of small molecules on Ru, Rh, Ir and NiAl, derived from measurements (three are those of functionals that match molecular beams, one of them RPBE), the mean absolute error was 0.41 eV (46% of the mean size) in rev-vdW-DF2, 0.50 (55%) in r²SCAN+rVV10, 0.35 (39%) in optB88-vdW and 0.16 (18%) in RPBE. On average rev-vdW-DF2 put the 7 from the gas 0.56 eV (77%) too low, the 5 splittings on the surface 0.29 eV (31%) too low and the 3 recombinations 0.28 eV (22%) too high. In rev-vdW-DF2, 29 differences between them of over 0.2 eV (0.87 on average) were 58% off, and 86% had the right sign. So rev-vdW-DF2 missed our pass mark (0.2 eV and 25%, with differences under 50% off and 85% right in sign). RPBE met it. Trends between faces are barely tested. No measured case had a halogen, a precursor or a large ligand, or was on Mo or a silicide."], "members": [{"member": "Al₃Sc(111)", "rev-vdW-DF2": 1.29, "r²SCAN+rVV10": 1.38, "optB88-vdW": 1.29, "RPBE": 1.33}, {"member": "Al₃Ta(110)", "rev-vdW-DF2": 0.91, "r²SCAN+rVV10": 0.93, "optB88-vdW": 0.97, "RPBE": 1.09}, {"member": "Al₃Ti(110)", "rev-vdW-DF2": 0.62, "r²SCAN+rVV10": 0.68, "optB88-vdW": 0.65, "RPBE": 0.71}, {"member": "C49-TiSi₂(021)", "rev-vdW-DF2": 0.75, "r²SCAN+rVV10": 0.84, "optB88-vdW": 0.82, "RPBE": 0.87}, {"member": "C54-TiSi₂(111)", "rev-vdW-DF2": 0.64, "r²SCAN+rVV10": 0.68, "optB88-vdW": 0.68, "RPBE": 0.67}, {"member": "C54-TiSi₂(131)", "rev-vdW-DF2": 0.8, "r²SCAN+rVV10": 0.88, "optB88-vdW": 0.83, "RPBE": 0.82}, {"member": "Co(0001)", "rev-vdW-DF2": 0.19, "r²SCAN+rVV10": 0.37, "optB88-vdW": 0.22, "RPBE": 0.25}, {"member": "CoAl(110)", "rev-vdW-DF2": 0.05, "r²SCAN+rVV10": 0.06, "optB88-vdW": 0.06, "RPBE": 0.06}, {"member": "CoSi(100)", "rev-vdW-DF2": 0.61, "r²SCAN+rVV10": 0.6, "optB88-vdW": 0.69, "RPBE": 0.79}, {"member": "CoSi₂(110)", "rev-vdW-DF2": 1.3, "r²SCAN+rVV10": 1.42, "optB88-vdW": 1.29, "RPBE": 1.3}, {"member": "CoSi₂(111)", "rev-vdW-DF2": 1.67, "r²SCAN+rVV10": 1.81, "optB88-vdW": 1.67, "RPBE": 1.68}, {"member": "CsCl-type RuSi(110)", "rev-vdW-DF2": 0.24, "r²SCAN+rVV10": 0.29, "optB88-vdW": 0.27, "RPBE": 0.28}, {"member": "Cu(111)", "rev-vdW-DF2": 0.94, "r²SCAN+rVV10": 0.93, "optB88-vdW": 1.0, "RPBE": 1.01}, {"member": "D0₂₃-ZrAl₃(110)", "rev-vdW-DF2": 1.18, "r²SCAN+rVV10": 1.28, "optB88-vdW": 1.22, "RPBE": 1.36}, {"member": "HfN(100)", "rev-vdW-DF2": 1.59, "r²SCAN+rVV10": 1.83, "optB88-vdW": 1.73, "RPBE": 1.83}, {"member": "HfSi(210)", "rev-vdW-DF2": 0.97, "r²SCAN+rVV10": 1.06, "optB88-vdW": 1.0, "RPBE": 0.99}, {"member": "Ir(100)", "rev-vdW-DF2": 0.28, "r²SCAN+rVV10": 0.2, "optB88-vdW": 0.41, "RPBE": 0.36}, {"member": "Ir(111)", "note": "The saddle's mode hardly changes the reacting C–H distance, so it's mainly another motion, such as a turn, a slide or an approach to the slab.", "rev-vdW-DF2": 0.07, "r²SCAN+rVV10": 0.06, "optB88-vdW": 0.11, "RPBE": 0.1}, {"member": "Ir(211)", "rev-vdW-DF2": 0.49, "r²SCAN+rVV10": 0.47, "optB88-vdW": 0.57, "RPBE": 0.56}, {"member": "IrAl(110)", "rev-vdW-DF2": 0.59, "r²SCAN+rVV10": 0.63, "optB88-vdW": 0.59, "RPBE": 0.7}, {"member": "IrSi(011)", "rev-vdW-DF2": 1.2, "r²SCAN+rVV10": 1.27, "optB88-vdW": 1.28, "RPBE": 1.28}, {"member": "MnP-type RhSi(011)", "rev-vdW-DF2": 1.33, "r²SCAN+rVV10": 1.4, "optB88-vdW": 1.42, "RPBE": 1.43}, {"member": "Mo(110)", "rev-vdW-DF2": 0.17, "r²SCAN+rVV10": 0.16, "optB88-vdW": 0.2, "RPBE": 0.18}, {"member": "Mo(111)", "rev-vdW-DF2": 0.27, "r²SCAN+rVV10": 0.26, "optB88-vdW": 0.41, "RPBE": 0.43}, {"member": "Mo(321)", "rev-vdW-DF2": 0.33, "r²SCAN+rVV10": 0.4, "optB88-vdW": 0.41, "RPBE": 0.48}, {"member": "Mo₃Si(110)", "rev-vdW-DF2": 0.49, "r²SCAN+rVV10": 0.58, "optB88-vdW": 0.54, "RPBE": 0.58}, {"member": "Mo₅Si₃(110)", "rev-vdW-DF2": 0.59, "r²SCAN+rVV10": 0.61, "optB88-vdW": 0.64, "RPBE": 0.67}, {"member": "NbSi₂(10-12)", "rev-vdW-DF2": 0.54, "r²SCAN+rVV10": 0.64, "optB88-vdW": 0.58, "RPBE": 0.6}, {"member": "Ni(111)", "rev-vdW-DF2": 0.29, "r²SCAN+rVV10": 0.35, "optB88-vdW": 0.31, "RPBE": 0.32}, {"member": "NiAl(100)", "rev-vdW-DF2": 1.64, "r²SCAN+rVV10": 1.76, "optB88-vdW": 1.67, "RPBE": 1.71}, {"member": "NiAl(110)", "rev-vdW-DF2": 0.29, "r²SCAN+rVV10": 0.27, "optB88-vdW": 0.34, "RPBE": 0.3}, {"member": "NiSi(010)", "rev-vdW-DF2": 0.82, "r²SCAN+rVV10": 0.87, "optB88-vdW": 0.9, "RPBE": 0.92}, {"member": "NiSi(111)", "rev-vdW-DF2": 1.29, "r²SCAN+rVV10": 1.37, "optB88-vdW": 1.3, "RPBE": 1.31}, {"member": "NiSi₂(111)", "rev-vdW-DF2": 1.53, "r²SCAN+rVV10": 1.66, "optB88-vdW": 1.55, "RPBE": 1.54}, {"member": "Ni₂Al₃(10-11)", "rev-vdW-DF2": 1.22, "r²SCAN+rVV10": 1.17, "optB88-vdW": 1.27, "RPBE": 1.39}, {"member": "Pt(111)", "rev-vdW-DF2": 0.18, "r²SCAN+rVV10": 0.08, "optB88-vdW": 0.28, "RPBE": 0.27}, {"member": "PtSi(011)", "note": "CH* moves an atom of the slab by 0.8 Å, so it doesn't simply lie on the face as that was cut.", "rev-vdW-DF2": 1.82, "r²SCAN+rVV10": 1.89, "optB88-vdW": 1.85, "RPBE": 1.83}, {"member": "Rh(100)", "rev-vdW-DF2": 0.02, "r²SCAN+rVV10": 0.02, "optB88-vdW": 0.05, "RPBE": 0.03}, {"member": "Rh(111)", "rev-vdW-DF2": 0.05, "r²SCAN+rVV10": 0.04, "optB88-vdW": 0.08, "RPBE": 0.07}, {"member": "Rh(211)", "rev-vdW-DF2": 0.22, "r²SCAN+rVV10": 0.18, "optB88-vdW": 0.33, "RPBE": 0.34}, {"member": "RhAl(110)", "rev-vdW-DF2": 0.64, "r²SCAN+rVV10": 0.7, "optB88-vdW": 0.65, "RPBE": 0.74}, {"member": "Ru(0001)", "rev-vdW-DF2": 0.07, "r²SCAN+rVV10": 0.06, "optB88-vdW": 0.08, "RPBE": 0.07}, {"member": "Ru(10-11)", "rev-vdW-DF2": 0.11, "r²SCAN+rVV10": 0.1, "optB88-vdW": 0.16, "RPBE": 0.17}, {"member": "Ru(10-15)", "rev-vdW-DF2": 0.31, "r²SCAN+rVV10": 0.34, "optB88-vdW": 0.3, "RPBE": 0.3}, {"member": "RuAl(100)", "rev-vdW-DF2": 1.45, "r²SCAN+rVV10": 1.44, "optB88-vdW": 1.54, "RPBE": 1.62}, {"member": "RuAl(110)", "rev-vdW-DF2": 0.2, "r²SCAN+rVV10": 0.18, "optB88-vdW": 0.26, "RPBE": 0.24}, {"member": "ScSi(010)", "rev-vdW-DF2": 0.93, "r²SCAN+rVV10": 1.01, "optB88-vdW": 0.93, "RPBE": 1.0}, {"member": "TaSi₂(10-12)", "note": "CH2* moves an atom of the slab by 0.92 Å, so it doesn't simply lie on the face as that was cut.", "rev-vdW-DF2": 0.52, "r²SCAN+rVV10": 0.55, "optB88-vdW": 0.58, "RPBE": 0.54}, {"member": "TiN(100)", "rev-vdW-DF2": 1.05, "r²SCAN+rVV10": 1.05, "optB88-vdW": 1.03, "RPBE": 1.11}, {"member": "TiSi(210)", "rev-vdW-DF2": 0.96, "r²SCAN+rVV10": 1.03, "optB88-vdW": 1.01, "RPBE": 0.99}, {"member": "Ti₅Si₃(0001)", "note": "CH2* has no spin in r²SCAN+rVV10, which would make the slab a stronger magnet. Its energy includes rev-vdW-DF2's change with spin less the clean slab's, of -0.01 eV. CH2* had the program's warning on its electronic state: unconfirmed state. CH* has no spin in r²SCAN+rVV10, which would make the slab a stronger magnet. Its energy includes rev-vdW-DF2's change with spin less the clean slab's, of -0.02 eV. CH* had the program's warning on its electronic state: unconfirmed state. H* has no spin in r²SCAN+rVV10, which would make the slab a stronger magnet. Its energy includes rev-vdW-DF2's change with spin less the clean slab's, of -0.03 eV. H* had the program's warning on its electronic state: changed order, unconfirmed state. The top has no spin in r²SCAN+rVV10, which would make the slab a stronger magnet. Its energy includes rev-vdW-DF2's change with spin less the clean slab's, of -0.02 eV. The top had the program's warning on its electronic state: unconfirmed state.", "rev-vdW-DF2": 0.52, "r²SCAN+rVV10": 0.53, "optB88-vdW": 0.53, "RPBE": 0.49}, {"member": "W(110)", "rev-vdW-DF2": 0.18, "r²SCAN+rVV10": 0.09, "optB88-vdW": 0.22, "RPBE": 0.15}, {"member": "ZrSi₂(021)", "rev-vdW-DF2": 0.76, "r²SCAN+rVV10": 0.88, "optB88-vdW": 0.83, "RPBE": 0.88}, {"member": "hexagonal MoSi₂(10-11)", "rev-vdW-DF2": 0.81, "r²SCAN+rVV10": 0.92, "optB88-vdW": 0.85, "RPBE": 0.96}, {"member": "tetragonal MoSi₂(110)", "rev-vdW-DF2": 0.17, "r²SCAN+rVV10": 0.2, "optB88-vdW": 0.18, "RPBE": 0.2}, {"member": "tetragonal MoSi₂(112)", "note": "CH* moves distant atoms of the slab by up to 0.46 Å, so its energy may include a change of the face itself.", "rev-vdW-DF2": 0.72, "r²SCAN+rVV10": 0.83, "optB88-vdW": 0.77, "RPBE": 0.82}, {"member": "tetragonal WSi₂(112)", "note": "CH2* moves distant atoms of the slab by up to 0.41 Å, so its energy may include a change of the face itself. CH* moves distant atoms of the slab by up to 0.43 Å, so its energy may include a change of the face itself.", "rev-vdW-DF2": 0.73, "r²SCAN+rVV10": 0.85, "optB88-vdW": 0.77, "RPBE": 0.82}, {"member": "β-Mo₂N(001)", "rev-vdW-DF2": 0.08, "r²SCAN+rVV10": 0.08, "optB88-vdW": 0.1, "RPBE": 0.08}, {"member": "γ-TiAl(110)", "rev-vdW-DF2": 0.46, "r²SCAN+rVV10": 0.48, "optB88-vdW": 0.48, "RPBE": 0.5}, {"member": "δ-Ni₂Si(100)", "rev-vdW-DF2": 0.86, "r²SCAN+rVV10": 0.89, "optB88-vdW": 0.93, "RPBE": 0.95}, {"member": "ε-TaN(10-11)", "rev-vdW-DF2": 0.37, "r²SCAN+rVV10": 0.37, "optB88-vdW": 0.36, "RPBE": 0.38}, {"member": "η₂-CuAl(001)", "rev-vdW-DF2": 1.59, "r²SCAN+rVV10": 1.44, "optB88-vdW": 1.7, "RPBE": 1.73}, {"member": "θ-CuAl₂(001)", "note": "The top moves distant atoms of the slab by up to 0.42 Å, so its energy may include a change of the face itself.", "rev-vdW-DF2": 1.38, "r²SCAN+rVV10": 1.6, "optB88-vdW": 1.38, "RPBE": 1.42}, {"member": "θ-CuAl₂(101)", "rev-vdW-DF2": 1.15, "r²SCAN+rVV10": 1.09, "optB88-vdW": 1.19, "RPBE": 1.21}], "agreement": {"margin": 0.05, "all methods but RPBE": {"on_each_member's_sign": {"agree": 61, "disagree": 0, "too_close_to_tell": 3}, "on_each_pair's_order": {"agree": 1788, "disagree": 19, "too_close_to_tell": 209}}, "all methods": {"on_each_member's_sign": {"agree": 61, "disagree": 0, "too_close_to_tell": 3}, "on_each_pair's_order": {"agree": 1769, "disagree": 32, "too_close_to_tell": 215}}, "r²SCAN+rVV10 against rev-vdW-DF2": {"on_each_member's_sign": {"agree": 61, "disagree": 0, "too_close_to_tell": 3}, "on_each_pair's_order": {"agree": 1820, "disagree": 6, "too_close_to_tell": 190}, "mean_difference": 0.0406, "mean_absolute_difference_as_percent_of_the_mean_size": 8.9, "mean_absolute_difference_in_changes_between_members_as_percent_of_their_mean_size": 14.1}, "optB88-vdW against rev-vdW-DF2": {"on_each_member's_sign": {"agree": 61, "disagree": 0, "too_close_to_tell": 3}, "on_each_pair's_order": {"agree": 1847, "disagree": 1, "too_close_to_tell": 168}, "mean_difference": 0.0441, "mean_absolute_difference_as_percent_of_the_mean_size": 6.4, "mean_absolute_difference_in_changes_between_members_as_percent_of_their_mean_size": 7.2}, "RPBE against rev-vdW-DF2": {"on_each_member's_sign": {"agree": 61, "disagree": 0, "too_close_to_tell": 3}, "on_each_pair's_order": {"agree": 1831, "disagree": 7, "too_close_to_tell": 178}, "mean_difference": 0.0675, "mean_absolute_difference_as_percent_of_the_mean_size": 9.8, "mean_absolute_difference_in_changes_between_members_as_percent_of_their_mean_size": 11.7}}}]}